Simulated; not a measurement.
{"material": "amorphous SiO₂/largely crystalline HfO₂ with an oxide layer of 75% P and 25% Ta", "family": "dipole layers between amorphous silica and largely crystalline hafnia", "design": {"dopant": "Ta", "codopant": "P", "share": 75}, "added_cations_1e14_per_cm2": {"P": 5.44, "Ta": 1.81}, "method": "Learned potentials made this structure. NEP89 quenched the two films, and PET-MAD relaxed them, and then, with every mass set to 25 u, melted the middle of the stack at 5000 K, held it at 3200 K for 4.5 ps, cooled it to 1400 K in 9 ps and then to 100 K, and relaxed it. r²SCAN at 500 eV (PAW, Γ point, dipole correction) then relaxed it for up to 12 steps, towards 0.12 eV/Å. Atoms tagged 0 stayed where the potentials put them, and those tagged 2 moved as one body. The undoped stacks' and crystalline oxides' values were calculated beforehand in the DFT code, with the same PAW files. A threshold shift is the vacuum step of a blank, which is the same stack with a layer of HfO₂, less this stack's. In trials with P alone, no chain of bonds joined the silica to the hafnia in 3 of 16 cells. The shift of such a cell is that of two separate faces with the oxide between them, and not of a bonded gate stack.", "check_against_measurements": "This method missed its check: for six elements, differences between mean shifts were 0.32 V off, where 0.25 was allowed and predicting no change gives 0.44. That supports a large change's direction, and not its size. The other quantities are unchecked.", "limits": "There is no silicon channel, gate metal or fixed charge, and the layer was put at the interface by hand. The potentials have no explicit long-range electrostatics. PET-MAD's energies favour large dipoles more than r²SCAN's do, so it probably exaggerates differences between layers. The slab's free faces can set its gap. The melt's height is fixed by an assumed volume for each oxide, which the added thickness mostly repeats.", "note": "This is one small glass. Its step scatters from glass to glass by 0.6 to 1.2 V, depending on the layer, so only the mean of many is a prediction. A state's shares are as the DFT code divides it among the atoms, and another division would give other shares.", "zero_of_the_shifts": "The blank only adds HfO₂ to HfO₂, which should shift nothing, yet its vacuum step lies 0.26 ± 0.05 V from that of the stack with no layer, for an unknown cause. So the zero of these shifts is unsure by about that much, and those from the blank were mostly more negative than the measured ones.", "r2SCAN": {"vacuum_step_hafnia_less_silica_eV": -0.249, "slab_gap_eV": 3.406, "highest_filled_state_shares": {"O": 0.95, "Si": 0.0, "Hf": 0.04, "P": 0.01, "Ta": 0.0}, "lowest_empty_state_shares": {"O": 0.33, "Si": 0.02, "Hf": 0.02, "P": 0.01, "Ta": 0.62}, "threshold_shift_V": -1.576, "largest_force_left_eV_per_angstrom": 0.046, "dopants": {"P": {"effective_coordination_number": 3.9, "oxygen_bond_angstrom": 1.536, "share_of_its_oxygens_on_Si": 0.17, "share_of_its_oxygens_on_Hf": 0.65}, "Ta": {"effective_coordination_number": 4.63, "oxygen_bond_angstrom": 1.9, "share_of_its_oxygens_on_Si": 0.44, "share_of_its_oxygens_on_Hf": 0.22}}, "Si_O_Si_bridges": 44, "oxygens_on_one_Si": 8, "O_O_bonds": 0}, "structure_from_the_learned_potentials": {"cell_angstrom": [10.5, 10.5, 30.0], "elements": "O Si O O O O O O Si Si O O O Si O O O Si O O Si O O O Si Si O Si Si Si Si O O O O O O Si Si O Si O Si O O O O O Si Si O O O Si O O O Si O O Si O Si O O Si Si O O O O O Hf O O O Hf O O O O O O O O O Hf O Hf O O O O O O O Hf O O O O O Hf O Hf O O O Hf O Hf Hf Hf O O O Hf O Hf Hf O O O Hf Hf O Hf O Hf O O Hf O O O Hf O Hf Hf Hf O Hf O O O P O O O O O O P P O O P O P O O O O O O O O O Ta O Ta P", "tags": "1100001100011111010100011011000110001000100101011100010010010101011010002121112222112222121221221112211112122222121211112112212221221111121221111111111111111111111111111111", "positions_angstrom": [[9.65, 4.272, 11.924], [0.75, 1.194, 9.21], [7.84, 9.416, 5.601], [8.157, 5.403, 7.39], [1.144, 0.239, 5.847], [3.814, 4.537, 5.588], [7.772, 6.204, 11.01], [6.866, 0.954, 9.644], [5.002, 1.686, 6.123], [2.759, 5.348, 6.551], [5.724, 2.92, 5.377], [5.232, 10.306, 12.306], [4.602, 10.437, 9.682], [4.808, 9.465, 10.983], [5.828, 6.401, 12.594], [4.453, 3.689, 13.159], [7.448, 3.324, 8.898], [9.292, 5.593, 11.054], [1.737, 1.59, 7.97], [3.292, 8.921, 11.247], [8.158, 5.497, 5.762], [0.932, 2.723, 5.649], [3.029, 6.828, 5.969], [9.507, 5.087, 9.549], [9.96, 8.264, 11.642], [9.995, 9.21, 8.653], [9.696, 8.664, 10.107], [9.927, 2.755, 11.452], [6.322, 9.556, 6.167], [4.019, 7.942, 6.585], [8.679, 4.283, 8.44], [5.37, 5.781, 9.948], [10.338, 6.69, 11.57], [1.177, 5.092, 6.449], [6.14, 9.698, 7.785], [0.122, 8.522, 5.604], [1.759, 5.296, 17.945], [4.744, 5.787, 8.447], [5.435, 4.437, 5.832], [9.903, 0.354, 8.702], [5.979, 3.18, 12.853], [5.652, 0.36, 5.506], [0.051, 3.935, 6.227], [6.256, 1.795, 13.614], [9.838, 3.474, 7.622], [6.114, 3.038, 11.243], [8.956, 8.503, 7.64], [1.601, 0.229, 10.225], [2.05, 9.904, 11.528], [7.219, 2.397, 10.222], [4.578, 7.365, 8.021], [5.369, 8.294, 5.753], [9.338, 4.465, 5.273], [6.225, 6.682, 11.017], [8.583, 6.984, 5.362], [2.973, 9.179, 6.494], [0.354, 2.481, 10.146], [1.333, 9.26, 6.451], [5.412, 1.902, 7.668], [2.308, 0.332, 12.843], [9.041, 8.372, 6.019], [5.853, 8.237, 10.752], [1.845, 1.586, 6.35], [8.771, 8.537, 12.618], [5.596, 4.886, 7.394], [5.83, 0.219, 13.756], [5.702, 0.528, 8.63], [3.397, 1.702, 5.94], [0.742, 9.146, 12.164], [3.217, 5.222, 8.133], [0.969, 8.95, 8.008], [6.674, 5.241, 5.133], [6.42, 7.722, 24.441], [8.245, 8.792, 16.445], [10.376, 5.984, 24.814], [9.06, 2.534, 21.226], [7.726, 9.254, 18.445], [6.198, 2.379, 20.334], [2.318, 9.48, 24.861], [5.123, 9.471, 24.81], [2.636, 4.225, 23.037], [10.417, 4.236, 22.851], [1.297, 0.314, 19.629], [4.181, 6.094, 21.128], [2.319, 5.974, 24.855], [7.892, 0.726, 23.05], [6.418, 0.723, 24.437], [7.564, 9.476, 24.867], [10.126, 4.26, 20.752], [10.423, 0.727, 22.854], [3.482, 4.125, 19.547], [10.368, 2.487, 24.805], [2.642, 0.725, 23.046], [3.57, 4.208, 15.567], [5.173, 7.717, 22.852], [7.895, 7.73, 23.056], [2.678, 6.102, 19.662], [1.159, 5.648, 20.796], [4.024, 9.465, 21.286], [5.166, 4.222, 22.844], [2.312, 2.479, 24.856], [2.43, 2.368, 17.598], [2.43, 9.442, 18.705], [8.999, 7.983, 19.153], [1.798, 3.155, 16.021], [10.425, 7.741, 22.861], [9.648, 10.261, 14.398], [7.889, 4.231, 23.044], [3.757, 5.974, 23.328], [7.56, 2.476, 24.856], [9.007, 5.98, 23.34], [1.169, 4.228, 24.434], [5.135, 3.99, 20.692], [5.172, 0.718, 22.849], [3.844, 0.552, 19.26], [5.122, 5.967, 24.806], [5.164, 7.981, 20.637], [6.424, 9.603, 20.197], [10.167, 7.632, 20.652], [4.041, 6.443, 15.837], [5.117, 2.475, 24.803], [8.769, 0.352, 19.014], [2.133, 7.137, 16.02], [1.174, 7.73, 24.444], [1.169, 0.729, 24.439], [9.08, 5.975, 21.247], [3.758, 9.475, 23.333], [7.564, 5.973, 24.865], [9.002, 2.48, 23.331], [1.383, 7.887, 19.625], [10.374, 9.488, 24.825], [3.753, 2.476, 23.326], [3.826, 2.328, 21.256], [4.809, 5.961, 17.622], [9.541, 9.491, 21.273], [5.251, 0.691, 20.698], [0.162, 4.252, 16.419], [6.414, 4.224, 24.432], [9.985, 0.825, 20.479], [9.011, 9.48, 23.345], [2.643, 7.728, 23.049], [2.591, 2.177, 19.544], [0.821, 2.702, 20.226], [6.266, 5.093, 19.466], [9.88, 4.854, 18.745], [6.65, 5.84, 13.821], [7.011, 9.728, 14.167], [7.837, 6.696, 14.173], [5.951, 9.966, 17.218], [10.471, 7.949, 15.015], [4.878, 8.243, 15.689], [10.469, 1.955, 12.742], [3.317, 4.366, 13.994], [0.763, 7.77, 16.302], [6.352, 7.464, 18.91], [0.938, 8.985, 17.176], [0.261, 5.241, 17.597], [2.045, 3.566, 13.84], [4.799, 9.676, 16.299], [10.382, 6.676, 17.091], [3.754, 7.898, 19.197], [1.197, 1.384, 15.352], [8.497, 2.108, 11.134], [5.699, 5.702, 14.961], [7.02, 4.363, 13.381], [3.422, 9.816, 16.918], [4.776, 0.139, 15.022], [7.349, 5.801, 17.246], [0.654, 0.624, 13.808], [3.296, 5.862, 13.828], [8.527, 8.66, 14.639], [6.297, 6.038, 18.233]]}, "structure_after_r2SCAN": {"cell_angstrom": [10.5, 10.5, 30.0], "elements": "O Si O O O O O O Si Si O O O Si O O O Si O O Si O O O Si Si O Si Si Si Si O O O O O O Si Si O Si O Si O O O O O Si Si O O O Si O O O Si O O Si O Si O O Si Si O O O O O Hf O O O Hf O O O O O O O O O Hf O Hf O O O O O O O Hf O O O O O Hf O Hf O O O Hf O Hf Hf Hf O O O Hf O Hf Hf O O O Hf Hf O Hf O Hf O O Hf O O O Hf O Hf Hf Hf O Hf O O O P O O O O O O P P O O P O P O O O O O O O O O Ta O Ta P", "tags": "1100001100011111010100011011000110001000100101011100010010010101011010002121112222112222121221221112211112122222121211112112212221221111121221111111111111111111111111111111", "positions_angstrom": [[9.646, 4.24, 11.943], [0.748, 1.19, 9.219], [7.84, 9.416, 5.601], [8.157, 5.403, 7.39], [1.144, 0.239, 5.847], [3.814, 4.537, 5.588], [7.745, 6.172, 11.019], [6.869, 0.938, 9.618], [5.002, 1.686, 6.123], [2.759, 5.348, 6.551], [5.724, 2.92, 5.377], [5.17, 10.28, 12.26], [4.576, 10.429, 9.654], [4.765, 9.437, 10.947], [5.73, 6.39, 12.541], [4.295, 3.597, 13.066], [7.448, 3.324, 8.898], [9.269, 5.561, 11.081], [1.737, 1.59, 7.97], [3.249, 8.888, 11.205], [8.158, 5.497, 5.762], [0.932, 2.723, 5.649], [3.029, 6.828, 5.969], [9.49, 5.073, 9.567], [9.916, 8.241, 11.635], [9.995, 9.21, 8.653], [9.707, 8.636, 10.09], [9.888, 2.718, 11.46], [6.322, 9.556, 6.167], [4.019, 7.942, 6.585], [8.679, 4.283, 8.44], [5.368, 5.758, 9.934], [10.306, 6.67, 11.581], [1.177, 5.092, 6.449], [6.14, 9.698, 7.785], [0.122, 8.522, 5.604], [1.339, 4.912, 17.738], [4.744, 5.787, 8.447], [5.435, 4.437, 5.832], [9.903, 0.354, 8.702], [5.839, 3.128, 12.796], [5.652, 0.36, 5.506], [0.051, 3.935, 6.227], [6.132, 1.77, 13.595], [9.838, 3.474, 7.622], [6.005, 2.973, 11.186], [8.956, 8.503, 7.64], [1.582, 0.209, 10.224], [2.021, 9.88, 11.533], [7.172, 2.389, 10.206], [4.578, 7.365, 8.021], [5.369, 8.294, 5.753], [9.338, 4.465, 5.273], [6.204, 6.676, 10.998], [8.583, 6.984, 5.362], [2.973, 9.179, 6.494], [0.324, 2.469, 10.149], [1.333, 9.26, 6.451], [5.412, 1.902, 7.668], [2.281, 0.3, 12.844], [9.041, 8.372, 6.019], [5.828, 8.225, 10.7], [1.845, 1.586, 6.35], [8.68, 8.527, 12.545], [5.596, 4.886, 7.394], [5.723, 0.192, 13.728], [5.689, 0.521, 8.627], [3.397, 1.702, 5.94], [0.703, 9.119, 12.162], [3.217, 5.222, 8.133], [0.969, 8.95, 8.008], [6.674, 5.241, 5.133], [5.979, 7.491, 24.27], [8.029, 8.641, 16.36], [9.935, 5.752, 24.644], [8.646, 2.297, 21.056], [7.389, 9.049, 18.35], [5.79, 2.158, 20.193], [1.877, 9.248, 24.691], [4.682, 9.24, 24.64], [2.195, 3.993, 22.867], [9.976, 4.004, 22.68], [0.936, 0.104, 19.468], [3.727, 5.879, 20.961], [1.878, 5.743, 24.685], [7.451, 0.494, 22.879], [5.977, 0.491, 24.267], [7.123, 9.245, 24.697], [9.676, 4.024, 20.576], [9.982, 0.495, 22.684], [3.102, 3.915, 19.378], [9.927, 2.256, 24.634], [2.201, 0.493, 22.876], [3.394, 4.14, 15.447], [4.732, 7.485, 22.682], [7.454, 7.498, 22.886], [2.273, 5.859, 19.483], [0.72, 5.417, 20.565], [3.586, 9.221, 21.085], [4.725, 3.99, 22.674], [1.871, 2.247, 24.686], [2.16, 2.22, 17.449], [2.122, 9.23, 18.588], [8.663, 7.748, 18.987], [1.574, 3.204, 15.982], [9.984, 7.509, 22.691], [9.621, 10.118, 14.446], [7.448, 3.999, 22.874], [3.316, 5.742, 23.157], [7.118, 2.245, 24.685], [8.566, 5.748, 23.17], [0.728, 3.997, 24.264], [4.731, 3.765, 20.537], [4.731, 0.487, 22.679], [3.474, 0.341, 19.093], [4.68, 5.736, 24.636], [4.764, 7.75, 20.476], [6.032, 9.384, 20.079], [9.799, 7.4, 20.499], [3.847, 6.349, 15.693], [4.676, 2.243, 24.633], [8.416, 0.151, 18.866], [1.877, 6.85, 15.969], [0.733, 7.498, 24.274], [0.728, 0.497, 24.268], [8.666, 5.751, 21.072], [3.317, 9.244, 23.162], [7.123, 5.741, 24.695], [8.561, 2.248, 23.16], [1.046, 7.687, 19.513], [9.933, 9.256, 24.655], [3.312, 2.244, 23.156], [3.404, 2.108, 21.082], [4.547, 5.768, 17.447], [9.136, 9.259, 21.102], [4.856, 0.469, 20.549], [-0.281, 4.054, 16.178], [5.973, 3.992, 24.262], [9.622, 0.602, 20.341], [8.57, 9.248, 23.174], [2.202, 7.496, 22.879], [2.189, 1.953, 19.387], [0.406, 2.493, 20.034], [5.893, 4.884, 19.353], [9.442, 4.588, 18.546], [6.524, 5.786, 13.765], [6.925, 9.726, 14.122], [7.723, 6.625, 14.101], [5.663, 9.778, 17.138], [10.267, 7.696, 14.889], [4.638, 8.155, 15.493], [10.366, 1.811, 12.694], [3.141, 4.284, 13.877], [0.511, 7.513, 16.2], [6.027, 7.247, 18.802], [0.68, 8.75, 17.04], [-0.181, 4.974, 17.402], [1.853, 3.526, 13.716], [4.533, 9.556, 16.172], [10.078, 6.47, 16.989], [3.408, 7.638, 18.975], [1.033, 1.43, 15.261], [8.436, 2.136, 11.132], [5.558, 5.631, 14.884], [6.884, 4.32, 13.292], [3.138, 9.661, 16.749], [4.616, 0.075, 14.943], [7.088, 5.586, 17.178], [0.587, 0.524, 13.79], [3.16, 5.779, 13.679], [8.403, 8.593, 14.58], [6.002, 5.826, 18.124]]}, "run_times": ["melt and quench of 2 cells with the learned potential PET-MAD, 64 runs (172 atoms): 2,113 to 5,304 s each on 4 vCPUs (AMD EPYC, Intel Xeon).", "r²SCAN relaxation, 128 runs (172 atoms): 117 to 1,075 s each on 16 vCPUs (AMD EPYC, Intel Xeon).", "HSE06 single point, 4 runs (172 atoms): 440 to 732 s each on 16 vCPUs (AMD EPYC, Intel Xeon)."]}